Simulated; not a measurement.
{"formula": "ThO2", "space_group": "Fm-3m", "property": "relaxed structure and ground state", "method": {"name": "vdW-DF2", "program": "VASP 6.6.1", "in_general": "The crystal is relaxed with density functional theory in VASP, a plane-wave PAW code, using vdW-DF2, a nonlocal van der Waals functional, with spin. DFT starts from a learned potential's guess (PET-MAD or PET-OMat) where that lies near the starting structure, and from the starting structure too where the guess goes far. A few collinear magnetic orders are tried wherever a moment survives, and the relaxation keeps the starting symmetry unless such an order lowers it. All this is at 0 K, for perfectly ordered crystals, without zero-point energy, spin–orbit coupling or a Hubbard U. VASP gives the energies, forces and stresses, and our own optimiser moves the atoms and the cell, with the stress corrected for the finite cutoff."}, "notes": ["Thorium has no stable isotope, so this crystal is radioactive."], "structure": {"cell": {"a": 5.73}, "sites": [["Th", "4a", 0, 0, 0], ["O", "8c", 0.25, 0.25, 0.25]], "relaxed_in": "vdW-DF2", "starting_structure": "a measured one from the Crystallography Open Database", "before_relaxation": {"space_group": "Fm-3m", "cell": {"a": 5.592}, "sites": [["Th", "4a", 0, 0, 0], ["O", "8c", 0.25, 0.25, 0.25]]}}, "values": {"volume_Å3_per_atom": 15.68, "density_g_per_cm3": 9.32, "formation_energy_eV_per_atom": -4.283, "band_gap_eV": 4.34, "least_direct_gap_eV": 4.41, "magnetic_order": "none"}, "measured": ["Measured at an unlisted temperature: a = 5.592 Å (Hund and Dürrwächter, Zeitschrift für anorganische und allgemeine Chemie 265, 67, 1951; COD 1541590). The relaxed volume is 7.6% larger."], "notes_on_the_results": {"notes": ["Relaxed ThO₂: space group Fm-3m, 3 atoms in the primitive cell, 15.68 Å³ per atom, 9.32 g/cm³", "Neighbours: Th has 8 O at 2.48 Å [ThO₈ cube]. O has 4 Th at 2.48 Å.", "Formation energy: −4.283 eV per atom, from fcc Th (space group Fm-3m) and O₂ molecules.", "Magnetism: no moments survive from a start with parallel spins.", "Band gap (vdW-DF2): 4.34 eV, indirect, from a point near k = (0.52, 0.52, 0) to a point near k = (0.67, 0.67, 0). At their nearest, the two edges' k-points lie 0.22 Å⁻¹ apart. The least direct gap is 4.41 eV, at a point near k = (0.61, 0.61, 0). Here k is in the reciprocal axes of the conventional cell."]}, "run_times": {"this_calculation": ["VASP, vdW-DF2 single point, 2 runs (3 atoms): 16 s (432 k-points) and 23 s (5×5×5 k-mesh, spin-polarised, light settings) on 16 vCPUs.", "The learned potential PET-OMat, finite-difference Hessian to precondition DFT's relaxation (3 atoms): 7 s on 4 vCPUs (Intel Xeon).", "VASP, vdW-DF2 relaxation (3 atoms, 5×5×5 k-mesh, 3 steps): 27 s on 16 vCPUs (AMD EPYC).", "VASP, vdW-DF2 single point with band energies (3 atoms, 6×6×6 k-mesh, bands at 102 k-points): 41 s on 16 vCPUs (Intel Xeon).", "Together these used 29 vCPU-minutes."]}}